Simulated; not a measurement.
{"formula": "Cu2MnGeSe4", "space_group": "I-42m", "property": "infrared spectrum", "method": {"name": "r²SCAN, from the harmonic vibrations at Γ and the Born charges, with those charges from Berry phases, and with the electronic permittivity in PBEsol+U (U = 3.9 eV on Mn)", "program": "dft", "known_error": "In our tests of r²SCAN on 200 measured infrared and Raman lines of 41 crystals, half of the frequencies were within 1.6% and nine in ten within 7%, soft ones worst, but no intensity was compared with a measurement; none of those tests was on a magnet."}, "notes": ["By symmetry, the optical modes are 2A1 + 2B1, seen in Raman spectra alone; 4B2 + 6E, seen in both Raman and infrared spectra; and A2, seen in neither.", "Only a few kinds of bond are examined in naming a mode's motion, so it may also stretch others.", "The magnetic order has less symmetry than the atoms, and the modes are averaged over its domains, so any splitting that it causes is left out.", "The lines are at their harmonic, transverse frequencies. Stability away from Γ wasn't calculated. Intensities are areas, averaged over directions and for a mole of the formula as it's written. A relative one has the largest as 100, and is null where symmetry forbids the line. Brackets give the direction of the field that is absorbed. Only the main shares of the kinetic energy are given.", "The remaining notes are on the crystal's structure and ground state.", "r²SCAN can choose the wrong magnetic order, or give one to a crystal that really has none."], "caution": "Some of these results are doubtful; see the notes after them.", "values": {"infrared_active_lines": 10, "strongest_line_cm-1": null}, "structure": {"cell": {"a": 5.68, "c": 11.065}, "sites": [["Cu", "4d", 0, 0.5, 0.25], ["Mn", "2a", 0, 0, 0], ["Ge", "2b", 0, 0, 0.5], ["Se", "8i", 0.2392, 0.2392, 0.3691]], "relaxed_in": "r²SCAN", "starting_structure": "a calculated one from the Alexandria database"}, "ground_state": {"method": "r²SCAN", "program": "dft", "energy_above_hull_meV_per_atom": 8, "magnetic_order": "antiferromagnetic"}, "notes_on_the_results": {"notes": ["HSE06 gave no electronic permittivity. The response to a field didn't converge with the k-points of our usual mesh, and no finer one was run. So PBEsol stood in for HSE06, with a U of 3.9 eV on Mn. In our tests PBEsol+U's value was 8 to 34% above HSE06's in seven magnets, and 81% in one with a narrow gap, so it doesn't compare well with another crystal's in HSE06. In PBEsol+U the least direct gap is only 0.10 eV, under our limit of 0.3 eV, below which the response to a field may not be converged. The response to a field didn't converge with the k-points. The DFT code puts the error of ε∞ at 9.5. So the spectrum's numbers are only as calculated, and none but the number of lines counts as a value.", "The second strongest line, at 249 cm⁻¹, is 99% as strong as the strongest, so a small error could make them change places.", "The Born charges, as means over directions and each element's atoms, are 0.87 for Cu, 2.06 for Mn, 2.69 for Ge and −1.62 for Se. A line's dipole needn't follow from the mean Born charges, since their principal values run from 1.48 to 2.35 for Mn and from −2.43 to −1.02 for Se.", "The highest longitudinal wave lies at 267 cm⁻¹.", "The remaining notes are on the crystal's structure and ground state.", "Without a U, the gap in r²SCAN of a compound with moments on an open d shell can be several times too narrow."]}, "run_times": {"this_property": ["r²SCAN finite-difference Γ-point phonons with their ground state (16 atoms, 120 k-points, spin-polarised): 19 min on 16 vCPUs (Intel Xeon).", "r²SCAN single point with Berry-phase polarisation, 25 runs (16 atoms, 7×7×7 k-mesh, spin-polarised): 91 s to 6.0 min each on 16 vCPUs (Intel Xeon), summing to 1.8 h.", "HSE06 single point (16 atoms, 24 k-points, spin-polarised): 2.0 min on 16 vCPUs (Intel Xeon).", "HSE06 DFPT permittivity and Born charges with their ground state (16 atoms, 24 k-points, spin-polarised): 51 min on 32 vCPUs (Intel Xeon).", "PBEsol+U single point, 4 runs (16 atoms, spin-polarised): from 17 s (25 k-points, light settings) to 36 s (30 k-points) on 4 vCPUs (Intel Xeon), summing to 1.7 min.", "PBEsol+U single point (16 atoms, 120 k-points, spin-polarised): 44 s on 16 vCPUs (Intel Xeon).", "PBEsol+U search for the lowest filling of the orbitals, 2 runs (16 atoms, 15 k-points, spin-polarised, light settings): 21 to 29 s each on 4 vCPUs (Intel Xeon).", "PBEsol+U single point with band energies, 3 runs (16 atoms, 120 k-points, spin-polarised): from 22 s (bands at 5 k-points) to 91 s (bands at 140 k-points) on 16 vCPUs (Intel Xeon), summing to 2.4 min.", "PBEsol+U DFPT permittivity and Born charges with their ground state, 2 runs (16 atoms, spin-polarised): 31 min (120 k-points) and 3.6 h (480 k-points) on 32 vCPUs (Intel Xeon).", "Together these used 194 vCPU-hours."]}}